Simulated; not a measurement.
{"material": "amorphous SiO₂/largely crystalline HfO₂ with an oxide layer of 75% Mo and 25% In", "family": "dipole layers between amorphous silica and largely crystalline hafnia", "design": {"dopant": "Mo", "codopant": "In", "share": 25}, "added_cations_1e14_per_cm2": {"In": 1.81, "Mo": 5.44}, "method": "Learned potentials made this structure. NEP89 quenched the two films, and PET-MAD relaxed them, and then, with every mass set to 25 u, melted the middle of the stack at 5000 K, held it at 3200 K for 4.5 ps, cooled it to 1400 K in 9 ps and then to 100 K, and relaxed it. r²SCAN at 500 eV (PAW, Γ point, dipole correction) then relaxed it for up to 12 steps, towards 0.12 eV/Å. Atoms tagged 0 stayed where the potentials put them, and those tagged 2 moved as one body. The undoped stacks' and crystalline oxides' values were calculated beforehand in the DFT code, with the same PAW files. A threshold shift is the vacuum step of a blank, which is the same stack with a layer of HfO₂, less this stack's.", "check_against_measurements": "This method missed its check: for six elements, differences between mean shifts were 0.32 V off, where 0.25 was allowed and predicting no change gives 0.44. That supports a large change's direction, and not its size. The other quantities are unchecked. No measured shift was compared for In. No measured shift was compared for Mo.", "limits": "There is no silicon channel, gate metal or fixed charge, and the layer was put at the interface by hand. The potentials have no explicit long-range electrostatics. PET-MAD's energies favour large dipoles more than r²SCAN's do, so it probably exaggerates differences between layers. The slab's free faces can set its gap. The melt's height is fixed by an assumed volume for each oxide, which the added thickness mostly repeats.", "note": "This is one small glass. Its step scatters from glass to glass by 0.6 to 1.2 V, depending on the layer, so only the mean of many is a prediction. A state's shares are as the DFT code divides it among the atoms, and another division would give other shares.", "zero_of_the_shifts": "The blank only adds HfO₂ to HfO₂, which should shift nothing, yet its vacuum step lies 0.26 ± 0.05 V from that of the stack with no layer, for an unknown cause. So the zero of these shifts is unsure by about that much, and those from the blank were mostly more negative than the measured ones.", "threshold_shift_of_all_cells_V": {"mean": -0.289, "standard_error": 0.073, "cells": 125, "mean_from_the_stack_with_no_layer": -0.028}, "r2SCAN": {"vacuum_step_hafnia_less_silica_eV": 0.421, "slab_gap_eV": 1.076, "highest_filled_state_shares": {"Si": 0.0, "O": 0.95, "Hf": 0.05, "Mo": 0.0, "In": 0.0}, "lowest_empty_state_shares": {"Si": 0.02, "O": 0.4, "Hf": 0.0, "Mo": 0.54, "In": 0.04}, "threshold_shift_V": -2.026, "largest_force_left_eV_per_angstrom": 0.119, "dopants": {"In": {"effective_coordination_number": 4.39, "oxygen_bond_angstrom": 2.085, "share_of_its_oxygens_on_Si": 0.3, "share_of_its_oxygens_on_Hf": 0.3}, "Mo": {"effective_coordination_number": 3.87, "oxygen_bond_angstrom": 1.77, "share_of_its_oxygens_on_Si": 0.22, "share_of_its_oxygens_on_Hf": 0.3}}, "Si_O_Si_bridges": 44, "oxygens_on_one_Si": 8, "O_O_bonds": 0}, "structure_from_the_learned_potentials": {"cell_angstrom": [10.5, 10.5, 31.0], "elements": "Si Si O O Si O O Si O Si Si Si O O O O Si Si O O O O Si O O O O O Si O Si O O O O O Si O Si O Si O O O O O O O O O Si O Si Si Si Si O Si O O O O O Si Si O O O O O O Si O Hf O Hf O O O O O O O O O Hf O Hf Hf O O O O O O Hf Hf O Hf Hf O O O O O O Hf Hf O Hf Hf Hf O O Hf O Hf O O Hf O Hf O O Hf Hf O Hf O O O O O O Hf O O O O Hf O Hf O O Mo O O O O O Mo O O O O O O In O In Mo O O O O Mo O O Mo O Mo O O", "tags": "01100001000110100010110101011010010101101011100000010111000111101101010122212111112121121221121211112112222111212221222222221211222111221122111111111111111111111111111111111", "positions_angstrom": [[4.136, 7.156, 6.634], [1.432, 7.378, 14.007], [5.505, 3.851, 17.981], [8.192, 3.64, 8.952], [0.783, 10.255, 6.286], [3.46, 0.611, 9.318], [5.888, 6.121, 8.852], [9.053, 7.212, 13.68], [10.328, 5.417, 8.231], [1.398, 2.364, 6.779], [1.23, 7.497, 6.205], [4.388, 8.69, 11.688], [1.266, 1.705, 10.46], [1.045, 3.868, 6.355], [1.28, 6.378, 10.205], [9.166, 0.664, 9.151], [3.33, 0.616, 7.71], [4.938, 7.411, 9.249], [1.43, 8.895, 13.409], [4.761, 0.127, 7.171], [7.043, 9.309, 19.708], [6.471, 3.994, 14.28], [5.347, 4.935, 7.83], [2.828, 8.587, 11.288], [4.253, 4.158, 8.74], [4.904, 10.26, 11.333], [7.31, 9.97, 7.387], [9.594, 7.719, 9.609], [1.691, 9.542, 11.967], [4.71, 5.647, 6.515], [7.417, 3.422, 10.461], [0.608, 2.029, 8.16], [0.932, 1.259, 5.65], [3.45, 5.029, 11.073], [3.703, 7.352, 8.193], [1.892, 6.368, 12.81], [5.804, 9.42, 7.455], [4.043, 2.461, 11.007], [7.778, 4.373, 13.475], [8.168, 1.87, 7.005], [10.376, 1.671, 9.532], [9.794, 10.191, 6.882], [9.029, 3.58, 14.286], [5.98, 4.209, 10.583], [9.576, 7.496, 12.19], [0.265, 6.257, 5.762], [1.03, 7.616, 7.834], [5.348, 8.243, 6.387], [2.071, 10.156, 7.304], [5.714, 8.797, 8.959], [7.937, 3.423, 7.379], [2.568, 0.424, 12.005], [8.584, 0.428, 7.629], [3.673, 0.896, 10.878], [1.953, 5.555, 11.42], [9.461, 8.575, 10.986], [6.418, 3.913, 7.202], [10.377, 4.962, 6.668], [2.784, 7.264, 5.777], [4.94, 7.44, 10.858], [8.038, 9.265, 11.102], [8.004, 3.974, 11.917], [5.278, 2.277, 15.9], [0.256, 6.779, 8.999], [4.418, 3.934, 10.353], [0.291, 9.574, 11.134], [2.973, 2.084, 7.081], [8.136, 5.918, 13.716], [0.846, 8.879, 5.435], [1.08, 4.215, 11.659], [8.918, 4.305, 6.424], [0.615, 2.714, 11.57], [3.519, 0.333, 25.501], [10.139, 7.331, 24.038], [6.005, 2.082, 23.738], [8.482, 5.538, 21.411], [6.003, 5.581, 23.745], [4.586, 7.4, 21.869], [3.798, 7.114, 17.964], [4.501, 9.216, 19.92], [4.844, 5.568, 20.044], [10.242, 3.88, 18.103], [0.754, 9.079, 23.745], [9.806, 5.664, 19.857], [0.751, 5.582, 23.751], [0.701, 7.32, 20.163], [7.302, 3.848, 21.66], [2.226, 2.082, 25.13], [5.843, 0.367, 20.344], [8.768, 3.83, 25.506], [8.728, 2.087, 23.542], [1.621, 9.156, 20.136], [9.845, 0.176, 21.801], [3.481, 2.088, 23.546], [9.145, 6.371, 17.291], [10.139, 3.831, 24.035], [3.223, 2.159, 21.447], [10.411, 7.091, 14.546], [0.669, 3.864, 20.221], [8.415, 2.059, 21.429], [6.004, 9.08, 23.742], [2.096, 7.305, 21.69], [9.893, 3.926, 21.871], [3.48, 9.079, 23.549], [3.517, 3.831, 25.504], [8.726, 5.58, 23.549], [2.225, 5.58, 25.134], [3.164, 9.103, 21.475], [2.183, 4.993, 17.201], [8.443, 9.018, 21.365], [2.225, 9.08, 25.133], [0.713, 0.523, 20.253], [8.768, 0.334, 25.496], [8.766, 7.331, 25.508], [7.474, 9.08, 25.13], [9.832, 7.324, 21.876], [10.142, 0.332, 24.029], [6.326, 3.83, 25.555], [3.476, 5.58, 23.548], [7.476, 2.082, 25.126], [3.516, 7.33, 25.503], [4.892, 0.332, 24.031], [6.329, 0.333, 25.556], [1.076, 3.83, 25.562], [3.286, 5.615, 21.42], [7.474, 5.58, 25.133], [7.579, 4.794, 19.404], [5.839, 3.7, 20.141], [1.079, 0.332, 25.556], [1.076, 7.333, 25.565], [6.326, 7.332, 25.558], [9.569, 8.713, 19.69], [1.843, 2.2, 19.889], [4.626, 0.34, 21.947], [4.888, 3.831, 24.03], [8.728, 9.077, 23.547], [4.634, 3.796, 21.873], [1.844, 5.58, 19.898], [0.754, 2.083, 23.742], [4.889, 7.329, 24.032], [7.062, 1.987, 19.879], [5.636, 7.481, 19.868], [7.29, 7.194, 21.154], [0.686, 2.101, 13.08], [0.501, 9.313, 17.191], [4.588, 2.034, 19.95], [10.047, 1.316, 15.705], [2.108, 3.887, 21.721], [0.981, 7.776, 17.988], [8.653, 0.851, 13.274], [9.703, 1.907, 14.18], [7.957, 8.366, 14.164], [5.758, 9.017, 15.934], [6.549, 7.113, 18.175], [9.685, 2.592, 10.74], [9.249, 9.21, 16.669], [9.848, 2.12, 20.082], [7.148, 0.416, 11.742], [7.733, 3.985, 16.725], [8.169, 8.261, 18.119], [3.229, 6.18, 16.646], [1.502, 9.583, 15.855], [6.964, 1.881, 10.474], [4.866, 8.376, 13.229], [2.131, 0.45, 21.742], [6.239, 9.019, 14.334], [2.47, 7.152, 15.218], [0.664, 0.252, 18.216], [5.841, 3.815, 16.254], [7.322, 0.278, 21.751], [8.786, 4.831, 18.008], [6.282, 0.155, 13.749], [4.64, 5.254, 15.854]]}, "structure_after_r2SCAN": {"cell_angstrom": [10.5, 10.5, 31.0], "elements": "Si Si O O Si O O Si O Si Si Si O O O O Si Si O O O O Si O O O O O Si O Si O O O O O Si O Si O Si O O O O O O O O O Si O Si Si Si Si O Si O O O O O Si Si O O O O O O Si O Hf O Hf O O O O O O O O O Hf O Hf Hf O O O O O O Hf Hf O Hf Hf O O O O O O Hf Hf O Hf Hf Hf O O Hf O Hf O O Hf O Hf O O Hf Hf O Hf O O O O O O Hf O O O O Hf O Hf O O Mo O O O O O Mo O O O O O O In O In Mo O O O O Mo O O Mo O Mo O O", "tags": "01100001000110100010110101011010010101101011100000010111000111101101010122212111112121121221121211112112222111212221222222221211222111221122111111111111111111111111111111111", "positions_angstrom": [[4.136, 7.156, 6.634], [1.335, 7.382, 14.016], [4.896, 3.278, 17.848], [8.192, 3.64, 8.952], [0.783, 10.255, 6.286], [3.46, 0.611, 9.318], [5.888, 6.121, 8.852], [8.947, 7.031, 13.588], [10.328, 5.417, 8.231], [1.398, 2.364, 6.779], [1.23, 7.497, 6.205], [4.357, 8.692, 11.685], [1.218, 1.691, 10.484], [1.045, 3.868, 6.355], [1.296, 6.406, 10.183], [9.166, 0.664, 9.151], [3.33, 0.616, 7.71], [4.938, 7.411, 9.249], [1.397, 8.884, 13.384], [4.761, 0.127, 7.171], [6.343, 8.833, 19.643], [6.217, 3.89, 14.233], [5.347, 4.935, 7.83], [2.807, 8.579, 11.249], [4.253, 4.158, 8.74], [4.867, 10.263, 11.341], [7.31, 9.97, 7.387], [9.562, 7.695, 9.559], [1.654, 9.506, 11.937], [4.71, 5.647, 6.515], [7.403, 3.337, 10.46], [0.608, 2.029, 8.16], [0.932, 1.259, 5.65], [3.452, 5.046, 11.067], [3.703, 7.352, 8.193], [1.84, 6.397, 12.784], [5.804, 9.42, 7.455], [4.005, 2.463, 11.003], [7.589, 4.182, 13.532], [8.168, 1.87, 7.005], [10.36, 1.685, 9.529], [9.794, 10.191, 6.882], [8.756, 3.324, 14.406], [5.985, 4.166, 10.561], [9.455, 7.379, 12.103], [0.265, 6.257, 5.762], [1.03, 7.616, 7.834], [5.348, 8.243, 6.387], [2.071, 10.156, 7.304], [5.714, 8.797, 8.959], [7.937, 3.423, 7.379], [2.52, 0.399, 11.986], [8.584, 0.428, 7.629], [3.643, 0.894, 10.886], [1.95, 5.581, 11.411], [9.403, 8.519, 10.954], [6.418, 3.913, 7.202], [10.377, 4.962, 6.668], [2.784, 7.264, 5.777], [4.934, 7.449, 10.856], [8.0, 9.246, 11.019], [7.909, 3.747, 11.987], [4.924, 1.915, 15.571], [0.256, 6.779, 8.999], [4.41, 3.933, 10.36], [0.248, 9.499, 11.117], [2.973, 2.084, 7.081], [8.099, 5.699, 13.672], [0.846, 8.879, 5.435], [1.07, 4.238, 11.578], [8.918, 4.305, 6.424], [0.57, 2.751, 11.561], [2.781, -0.16, 25.44], [9.401, 6.838, 23.976], [5.267, 1.589, 23.676], [7.75, 5.039, 21.37], [5.265, 5.088, 23.684], [3.865, 6.895, 21.777], [3.158, 6.634, 18.028], [3.801, 8.722, 19.865], [4.151, 5.051, 19.956], [9.7, 3.471, 18.066], [0.016, 8.586, 23.684], [9.088, 5.194, 19.793], [0.014, 5.089, 23.69], [-0.004, 6.829, 20.128], [6.568, 3.36, 21.595], [1.488, 1.589, 25.068], [5.132, -0.123, 20.286], [8.03, 3.337, 25.445], [7.99, 1.594, 23.481], [0.924, 8.658, 20.08], [9.111, -0.318, 21.728], [2.743, 1.596, 23.484], [8.452, 5.937, 17.246], [9.401, 3.338, 23.973], [2.515, 1.654, 21.392], [10.309, 6.961, 14.442], [-0.018, 3.354, 20.19], [7.701, 1.564, 21.37], [5.266, 8.587, 23.681], [1.38, 6.799, 21.633], [9.158, 3.441, 21.8], [2.742, 8.586, 23.488], [2.779, 3.338, 25.443], [7.988, 5.087, 23.488], [1.487, 5.087, 25.073], [2.455, 8.607, 21.42], [1.572, 4.75, 16.758], [7.722, 8.529, 21.316], [1.487, 8.587, 25.072], [-0.003, 0.02, 20.211], [8.03, -0.159, 25.435], [8.028, 6.838, 25.446], [6.736, 8.587, 25.069], [9.109, 6.84, 21.808], [9.404, -0.161, 23.968], [5.588, 3.337, 25.494], [2.738, 5.087, 23.486], [6.738, 1.589, 25.065], [2.778, 6.837, 25.441], [4.154, -0.161, 23.97], [5.591, -0.16, 25.494], [0.338, 3.337, 25.5], [2.58, 5.112, 21.355], [6.736, 5.087, 25.071], [6.908, 4.282, 19.312], [5.136, 3.197, 20.072], [0.341, -0.161, 25.494], [0.338, 6.84, 25.504], [5.588, 6.839, 25.497], [8.867, 8.241, 19.625], [1.137, 1.696, 19.838], [3.891, -0.145, 21.872], [4.15, 3.338, 23.969], [7.99, 8.584, 23.486], [3.911, 3.302, 21.797], [1.142, 5.076, 19.823], [0.016, 1.59, 23.681], [4.151, 6.836, 23.97], [6.363, 1.488, 19.82], [4.915, 6.978, 19.79], [6.576, 6.697, 21.069], [0.622, 2.207, 13.085], [-0.179, 8.821, 17.153], [3.88, 1.547, 19.879], [10.106, 1.109, 15.628], [1.391, 3.389, 21.677], [0.275, 7.29, 17.937], [8.761, 0.663, 13.183], [9.668, 1.79, 14.172], [7.803, 8.163, 14.014], [5.731, 8.969, 15.943], [5.829, 6.668, 18.071], [9.656, 2.639, 10.695], [8.566, 8.785, 16.623], [9.14, 1.629, 20.019], [7.153, 0.389, 11.748], [7.221, 3.467, 16.719], [7.452, 7.823, 18.069], [2.822, 5.849, 16.545], [0.818, 9.046, 15.791], [6.939, 1.796, 10.393], [4.796, 8.387, 13.234], [1.395, -0.048, 21.692], [6.191, 8.971, 14.334], [2.403, 7.07, 15.18], [0.009, -0.236, 18.154], [5.405, 3.408, 16.178], [6.588, -0.218, 21.7], [8.222, 4.399, 18.021], [6.33, 0.107, 13.75], [4.239, 4.894, 15.821]]}, "run_times": ["melt and quench of 2 cells with the learned potential PET-MAD, 64 runs (173 atoms): 3,303 to 6,552 s each on 4 vCPUs (AMD EPYC).", "r²SCAN relaxation, 128 runs (173 atoms): 122 to 1,024 s each on 16 vCPUs (AMD EPYC, Intel Xeon).", "HSE06 single point, 3 runs (173 atoms): 577 to 1,211 s each on 16 vCPUs (AMD EPYC, Intel Xeon)."]}